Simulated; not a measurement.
{"formula": "Nb2O2F3", "space_group": "C2/c", "property": "band gap", "method": {"name": "HSE06, without phonons or spin–orbit coupling", "program": "dft", "known_error": "We have no test on such magnets, and in our tests on 44 magnetic insulators of 3d metals HSE06 missed the measured gap by 0.7 eV on average."}, "notes": ["Whether the gap is direct is judged in the zone of the magnetic cell, which is twice as large as the crystal's primitive cell and folds its bands.", "An atomic sphere holds only a third to three quarters of a 4d or 5d ion's spin.", "The remaining notes are on the crystal's structure and ground state.", "r²SCAN can choose the wrong magnetic order, or give one to a crystal that really has none."], "caution": "The crystal's structure or ground state is in some doubt; see the notes after the results.", "structure": {"cell": {"a": 12.984, "b": 5.188, "c": 5.721, "beta": 110.3}, "sites": [["Nb", "8f", 0.1599, 0.2453, 0.3134], ["O", "8f", 0.2007, 0.0411, 0.6403], ["F", "4e", 0, 0.1087, 0.25], ["F", "8f", 0.103, 0.4498, 0.9705]], "relaxed_in": "r²SCAN", "starting_structure": "a measured one from the Crystallography Open Database"}, "values": {"band_gap_eV": 1.02, "gap_type": "indirect", "least_direct_gap_eV": 1.42, "sizes_of_the_largest_moments_within_atomic_spheres_μB": {"Nb": 0.21}}, "ground_state": {"method": "r²SCAN", "program": "dft", "energy_above_hull_meV_per_atom": 0, "band_gap_eV": 0.31, "magnetic_order": "antiferromagnetic", "kind_of_order_is_decided_in_this_method": false}, "notes_on_the_results": {"notes": ["The remaining notes are on the crystal's structure and ground state.", "The magnetic order is undecided, since the lowest states are too close to rank with confidence.", "The gap depends on the order: in r²SCAN and on the same k-points, another state, with a net moment of 1.0 μB per formula unit, has a gap that is 0.07 eV narrower."]}, "run_times": {"this_property": ["HSE06 single point with band energies (28 atoms, 24 k-points, bands at 4 k-points, spin-polarised): 3.5 min on 16 vCPUs (AMD EPYC)."]}}